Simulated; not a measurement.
{"formula": "C16H12Br2N2", "space_group": "Cc", "property": "Bader charges", "method": {"name": "r²SCAN+rVV10, with Bader's analysis of the density", "program": "our DFT code", "known_error": "In our tests on over 100 crystals, our DFT code's and VASP's mean charges of an element differed by 0.01 e in the median, and by about 0.3 e at most, in perchlorates, where our DFT code's match a calculation with all the electrons."}, "notes": ["Sites are numbered by element in the order of the structure's list, and are given only where an element's atoms differ by 0.05 e or more.", "A Bader charge is not an oxidation state: in a salt it's usually smaller, and in an alloy it also counts how the atoms share the space.", "Our own script averages the atoms' charges, and gives any maximum of the density on a bond between two like atoms of a non-metal or metalloid to those atoms."], "caution": "The crystal's structure or ground state is in some doubt; see the notes after the results.", "structure": {"cell": {"a": 11.433, "b": 20.116, "c": 6.78, "beta": 117.42}, "sites": [["C", "4a", 0, 0.0088, 0], ["C", "4a", 0.0145, 0.0784, 0.9877], ["C", "4a", 0.1408, 0.102, 0.0619], ["C", "4a", 0.188, 0.2881, 0.2399], ["C", "4a", 0.2008, 0.335, 0.3991], ["C", "4a", 0.2195, 0.0116, 0.6208], ["C", "4a", 0.2474, 0.0578, 0.1309], ["C", "4a", 0.2783, 0.2851, 0.1565], ["C", "4a", 0.307, 0.3788, 0.4761], ["C", "4a", 0.3262, 0.0557, 0.6717], ["C", "4a", 0.3771, 0.081, 0.2016], ["C", "4a", 0.3843, 0.3301, 0.2291], ["C", "4a", 0.4001, 0.3765, 0.3981], ["C", "4a", 0.4516, 0.0334, 0.7326], ["C", "4a", 0.4557, 0.2838, 0.9672], ["C", "4a", 0.4753, 0.0354, 0.2504], ["H", "4a", 0.0243, 0.1288, 0.6539], ["H", "4a", 0.0312, 0.4321, 0.2661], ["H", "4a", 0.0282, 0.2036, 0.4114], ["H", "4a", 0.1049, 0.2541, 0.1761], ["H", "4a", 0.1307, 0.337, 0.4652], ["H", "4a", 0.1595, 0.1548, 0.0638], ["H", "4a", 0.2636, 0.2498, 0.0264], ["H", "4a", 0.3202, 0.4148, 0.6041], ["H", "4a", 0.358, 0.2851, 0.8222], ["H", "4a", 0.3963, 0.1339, 0.2138], ["H", "4a", 0.4021, 0.4889, 0.9524], ["H", "4a", 0.4742, 0.233, 0.0322], ["N", "4a", 0.0965, 0.0347, 0.5625], ["N", "4a", 0.4682, 0.3305, 0.1365], ["Br", "4a", 0.1498, 0.4345, 0.8449], ["Br", "4a", 0.2957, 0.1484, 0.6459]], "relaxed_in": "r²SCAN+rVV10", "starting_structure": "a measured one from the Crystallography Open Database"}, "values": {"mean_charges_e": {"C": 0.11, "H": 0.08, "N": -1.29, "Br": -0.07}, "charges_of_unlike_sites_e": {"C1": 0.61, "C2": 0.0, "C3": -0.02, "C4": -0.04, "C5": -0.05, "C6": 0.56, "C7": 0.0, "C8": -0.04, "C9": -0.04, "C10": -0.1, "C11": 0.04, "C12": 0.47, "C13": -0.01, "C14": 0.06, "C15": 0.38, "C16": -0.11, "H1": 0.46, "H2": 0.11, "H3": 0.04, "H4": 0.04, "H5": 0.04, "H6": 0.07, "H7": 0.03, "H8": 0.04, "H9": 0.02, "H10": 0.08, "H11": 0.06, "H12": 0.01}, "mean_basin_volumes_Å3": {"C": 10.0, "H": 6.5, "N": 14.7, "Br": 36.0}}, "ground_state": {"method": "r²SCAN+rVV10", "program": "our DFT code", "energy_above_hull_meV_per_atom": 282, "magnetic_order": "none"}, "notes_on_the_results": {"notes": ["The remaining notes are on the crystal's structure and ground state.", "In our tests on crystals of molecules, so narrow a gap in r²SCAN+rVV10 was typically 25 to 40% narrower than HSE06's, which may itself be too narrow."]}, "run_times": {"this_property": ["Our DFT code, r²SCAN+rVV10 single point with Bader charges (64 atoms, 63 k-points): 86 s on 16 vCPUs (Intel Xeon)."]}}